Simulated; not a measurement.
{"material": "amorphous Sn₅₂Zn₄₈ oxide", "nominal_atomic_percent": {"O": 60.32, "Sn": 20.63, "Zn": 19.05}, "how_its_cells_were_made": "The learned potential PET-MAD-S 1.6 cooled 6 melts of about 100 atoms (starting temperature 3300 to 3800 K) at 72 to 220 K/ps, with its pressure corrected to DFT's, to 45% of their starting temperature, and then to 300 K in a few ps. VASP, in r²SCAN+rVV10 without spin, then relaxed each glass's atoms and volume at 0 K. Springs kept the hot anions from pairing. So fast a quench leaves more disorder than a real glass has, and the composition may really crystallise or unmix.", "cell": "Number 1 of 6. One cell's values scatter about the glass's.", "atoms_in_the_cell": {"O": 61, "Sn": 21, "Zn": 19}, "structure": {"method": "A learned potential's quench, last relaxed in r²SCAN+rVV10 by our DFT code.", "cubic_cell_side_angstrom": 10.8, "positions_angstrom": {"O": [[5.44, 8.53, 4.61], [7.35, 0.05, 8.16], [8.87, 7.69, 3.73], [0.9, 8.0, 4.47], [0.07, 3.56, 6.06], [3.18, 8.55, 2.52], [4.1, 4.22, 7.53], [5.41, 1.45, 5.96], [1.42, 0.94, 9.92], [10.73, 6.9, 1.71], [1.57, 4.06, 3.15], [2.61, 2.14, 6.63], [3.84, 10.36, 0.81], [4.36, 0.65, 8.91], [1.08, 1.65, 4.44], [7.82, 7.12, 0.5], [2.75, 1.68, 1.93], [6.59, 6.28, 3.33], [1.55, 9.64, 7.36], [3.1, 10.47, 4.77], [8.9, 2.27, 4.12], [7.54, 3.95, 0.57], [9.78, 9.07, 7.84], [4.9, 0.55, 3.15], [9.67, 10.26, 10.26], [1.96, 5.28, 5.75], [5.89, 6.17, 6.16], [3.98, 3.41, 4.37], [2.27, 5.7, 0.14], [0.92, 10.25, 2.3], [7.09, 8.12, 9.03], [9.92, 10.34, 5.31], [8.43, 1.6, 6.57], [4.71, 7.12, 0.94], [6.31, 2.98, 8.78], [1.23, 4.02, 8.65], [7.78, 0.94, 1.78], [5.07, 9.6, 6.97], [10.16, 2.24, 1.5], [6.66, 3.92, 5.82], [10.15, 6.67, 6.69], [3.16, 7.74, 6.32], [4.75, 4.25, 1.55], [6.6, 10.08, 10.58], [6.42, 9.1, 2.29], [7.19, 10.69, 4.86], [0.07, 0.96, 7.52], [5.19, 5.37, 9.59], [9.22, 9.49, 1.94], [1.55, 8.64, 9.9], [3.63, 3.13, 10.1], [6.5, 2.89, 3.26], [3.88, 6.15, 3.57], [5.24, 1.81, 0.76], [4.29, 8.43, 9.31], [9.35, 2.84, 9.36], [7.79, 5.43, 8.27], [9.94, 6.27, 9.46], [1.95, 6.38, 8.37], [7.83, 8.24, 6.44], [9.19, 4.74, 2.63]], "Sn": [[0.57, 5.22, 7.19], [10.22, 1.68, 5.62], [5.68, 3.63, 10.63], [2.69, 8.21, 8.15], [5.73, 9.87, 8.82], [7.1, 2.15, 5.1], [2.08, 3.39, 5.12], [8.7, 7.24, 8.08], [5.1, 10.46, 5.14], [8.35, 2.87, 2.18], [3.3, 1.2, 10.54], [0.34, 10.22, 8.96], [8.36, 10.18, 6.6], [2.83, 10.5, 2.76], [4.54, 2.61, 2.66], [6.02, 0.06, 1.44], [10.73, 8.58, 2.88], [3.02, 4.83, 9.21], [8.3, 6.45, 2.24], [6.07, 4.71, 7.59], [5.04, 7.68, 2.83]], "Zn": [[4.34, 2.16, 7.51], [9.8, 0.41, 1.12], [0.33, 2.37, 8.89], [0.92, 2.3, 2.51], [3.37, 5.58, 1.7], [0.69, 6.81, 10.48], [0.09, 8.6, 6.11], [6.05, 7.01, 10.32], [5.04, 7.77, 6.4], [5.3, 4.96, 4.59], [0.3, 5.24, 2.61], [8.27, 8.99, 10.77], [2.49, 6.88, 4.74], [7.32, 7.14, 5.0], [7.98, 9.68, 3.4], [2.04, 0.39, 6.25], [8.85, 4.61, 9.79], [7.97, 1.87, 8.56], [3.33, 8.46, 0.37]]}}, "density": {"method": "The volume that VASP's r²SCAN+rVV10 gave after the learned potential's quench.", "known_error": "It was 4% from the measured density (root mean square) in 45 oxide glasses and dense films.", "g_per_cm3": 6.21}, "thermal_conductivity": {"method": "Calculated by the harmonic theory of Allen and Feldman, in r²SCAN+rVV10 without spin, by our plane-wave PAW DFT code. That relaxed the cell's atoms again at its volume, to 0.003 eV/Å, and found its force constants by perturbation theory, at 500 eV and Γ. They were interpolated to 4×4×4 wavevectors, with the long-ranged forces of the Born charges. A mode's diffusivity sums its couplings to the others by the heat flux, and we gave that sum's delta function a Gaussian's standard deviation of 0.98 meV, which is four spacings of the lower half of the modes. The modes have Bose–Einstein statistics, and the structure is frozen at every temperature. Anharmonicity, the long free paths of sound waves, any electrons' heat and a film's interfaces are left out.", "known_error": "It usually reads low, and it failed its check on films. For about 55 bulk oxide glasses at room temperature, it gave a median 0.8 of the measured value, and 0.65 to 1.1 for eight in ten. About a quarter of those were measured as diffusivities, which we multiplied by our own heat capacities. For 19 oxide and nitride films the median was 0.8 too, but that range was 0.5 to 1.6, and it predicted the changes between one laboratory's films no better than assuming none. In–Zn and In–Ga–Zn oxides read 0.45 to 0.75, and no oxide of Hf or Zr could be checked. Other temperatures are nearly unchecked, and the cold values can be much lower still, as Si₃N₄'s was at 100 K.", "at_300_k_w_per_m_k": 0.779, "along_x_y_and_z_at_300_k_w_per_m_k": [0.776, 0.803, 0.759], "by_temperature_w_per_m_k": {"100 K": 0.444, "150 K": 0.582, "200 K": 0.673, "250 K": 0.736, "300 K": 0.779, "400 K": 0.832, "500 K": 0.861, "600 K": 0.878}}, "dielectric_response": {"method": "Perturbation theory in r²SCAN+rVV10 by our DFT code, on a shifted 2×2×2 mesh, with the ions' part from the harmonic modes at Γ. One soft mode can dominate that part in a cell.", "known_error": "These weren't themselves checked against measurements. In 356 oxide cells both constants were a median 2% above those of a method in VASP, whose static constant erred by about 25% against measured oxides. That one was 1.6 to 1.8 times too high for five of nine films with much La or Zr, and only 0.4 to 0.6 of the four highest measured constants, those of Nb₂O₅, SrTa₂O₆, LaLuO₃ and a bismuth borate.", "electronic_dielectric_constant": 4.24, "static_dielectric_constant": 14.6, "mean_born_charges_e": {"O": -2.06, "Sn": 3.99, "Zn": 2.21}}, "notes_on_the_results": {"remarks": ["1 of the 6 melts showed Bragg peaks at first, and ended amorphous only when cooled again, faster."]}, "run_times": ["r²SCAN+rVV10 relaxation, perturbation theory with a field and Allen–Feldman sums in our DFT code (101 atoms): 767 s on 16 vCPUs (AMD EPYC)."]}